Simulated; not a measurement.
{"formula": "Y5Pt2Au2", "space_group": "Cmce", "property": "plasma frequency and Fermi velocity", "method": {"name": "r²SCAN", "program": "The DFT code and BoltzTraP2 26.3.1", "known_error": "In our tests on 28 metals, its plasma frequencies missed the measured ones by 13% in the median and were mostly too high, most of all in the magnets Fe and FeSn, at 1.7 and 2.6 times the measured."}, "notes": ["BoltzTraP2 interpolated the bands from 1567 irreducible k-points. The sums over the Fermi surface are at 300 K, without spin–orbit coupling. The plasma frequency is Drude's, unscreened. All electrons are taken to have one mean free path λ, which isn't calculated. Correlations that make electrons heavier are left out."], "structure": {"cell": {"a": 15.389, "b": 7.453, "c": 7.602}, "sites": [["Y", "4a", 0, 0, 0], ["Y", "16g", 0.1344, 0.1721, 0.33], ["Pt", "8f", 0, 0.1295, 0.632], ["Au", "8d", 0.2059, 0, 0]], "relaxed_in": "r²SCAN", "starting_structure": "a calculated one from the Alexandria database"}, "values": {"plasma_frequency_eV": 2.03, "rms_fermi_velocity_1e5_m_per_s": 2.31, "resistivity_times_mean_free_path_1e-16_ohm_m2": 32.2, "lowest_plasma_frequency_eV": 1.8, "highest_plasma_frequency_eV": 2.26, "resistivity_times_mean_free_path_along_best_axis_1e-16_ohm_m2": 27.3, "resistivity_times_mean_free_path_along_worst_axis_1e-16_ohm_m2": 40.0}, "ground_state": {"method": "r²SCAN", "program": "dft", "energy_above_hull_meV_per_atom": 32, "magnetic_order": "none"}, "notes_on_the_results": {"notes": ["The plasma frequency is 2.26 eV along c, 1.99 along a and 1.80 along b, with a root mean square of 2.03. On their own k-mesh, these sums have 0.71 states per eV and atom at the Fermi level.", "The resistivity times λ is 27.3 × 10⁻¹⁶ Ω m² along c, 31.6 along a and 40.0 along b, with a harmonic mean of 32.2."]}, "run_times": {"this_property": ["r²SCAN single point with band energies, 10 runs (18 atoms, 120 k-points): from 13 s (bands at 40 k-points) to 2.7 min (bands at 620 k-points) on 16 vCPUs, summing to 12 min.", "BoltzTraP2, band interpolation and Boltzmann transport, 5 runs (18 atoms, 11 bands): from 3 s (40 irreducible k-points) to 13 s (1,567 irreducible k-points) on 4 vCPUs (Intel Xeon), summing to 27 s.", "Together these used 3.2 vCPU-hours."]}}